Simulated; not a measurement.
{"formula": "Cu2InAlTe4", "space_group": "I-4", "property": "point defect", "of": {"defect": "Nd on In's site"}, "method": {"name": "HSE06 supercell at one k-point, with the atoms held where r²SCAN+rVV10 left them after a search in PBEsol, and corrected for its size, with the 4f electrons of Nd held in the core, as many as Nd³⁺ has", "program": "VASP 6.6.1, with our DFT code for the band gap and the permittivities, and pydefect 0.10.1 for the correction", "known_error": "This sort of defect wasn't checked systematically, but donors' levels deeper than 0.1 eV were 0.3 eV from measured ones on average, and anion vacancies' 0.5 eV; any level at which the 4f shell of Nd gains or loses an electron is missing, and so is any charge that needs one."}, "notes": ["Charges from +2 to −2 were calculated, in a supercell of 48 atoms whose images lie 11.4 Å apart. There, at one mean-value k-point, away from Γ, VASP relaxed 15 defect structures with PBEsol, and then, with r²SCAN+rVV10, the best at each charge that the defect held. A relaxation stops, often at its first step in the second functional, once it is predicted to gain under 4 meV more in the first or 8 meV in the second, and that gain is counted. One that runs out of steps may have up to 50 meV left. The size correction (after Kumagai and Oba) uses a static permittivity of 11.6 to 11.9 by axis.", "An electron that might trap itself beside it wasn't sought. Only the nearest neighbours are listed, so longer bonds may be left out.", "The remaining notes are on the crystal's structure and ground state.", "r²SCAN+rVV10 puts Cu's and Ag's filled d levels too high, so such a compound's gap is typically 0.6 to 1.1 eV too narrow, and can close.", "With spin–orbit coupling a gap in r²SCAN+rVV10 is usually too narrow, so it needn't be nearer the real one than the gap without."], "caution": "Some of these results are doubtful; see the notes after them.", "structure": {"cell": {"a": 6.106, "c": 12.182}, "sites": [["Cu", "2a", 0, 0, 0], ["Cu", "2c", 0, 0.5, 0.25], ["In", "2b", 0, 0, 0.5], ["Al", "2d", 0, 0.5, 0.75], ["Te", "8g", 0.2286, 0.2372, 0.1303]], "relaxed_in": "r²SCAN+rVV10", "starting_structure": "a calculated one, made by putting other elements into a structure from the Materials Project or the Crystallography Open Database and relaxing it with the learned potential PET-OMat"}, "values": {"host_band_gap_eV": 1.55, "stable_charges": [0, -2], "transition_levels": [{"charges": "0/-2", "above_valence_band_eV": 1.54, "below_conduction_band_eV": 0.01}]}, "ground_state": {"method": "r²SCAN+rVV10", "program": "our DFT code", "energy_above_hull_meV_per_atom": 2, "magnetic_order": "none"}, "notes_on_the_results": {"notes": ["VASP then ran HSE06 on three of the defect's structures and on the perfect cell, with the atoms held. Those are the states that were stable in r²SCAN or might become so, and the hybrid hasn't tested any other charge. The valence-band top is the perfect cell's highest level, moved by r²SCAN's step from its k-point to the true top, and the gap of 1.5 eV is HSE06's by our DFT code. These values leave out spin–orbit coupling, which narrows the ground state's gap by 0.18 eV.", "As the Fermi level rises through the gap, the defect's charge goes from 0 to −2. (0/−2) lies 1.54 eV above the valence-band top and 0.01 eV below the conduction-band bottom. It takes more than one electron at once (negative U), and there the charge −1 lies 0.14 eV higher. No positive state was found to be stable in the gap.", "Counting from the valence-band top, the study from r²SCAN+rVV10's energies, in the same gap, has no level in the gap.", "At a charge of 0, it has 4 Te at 2.98 to 3.62 Å, 2 Cu at 3.18 to 3.27 Å and 1 Al at 3.51 Å, where In had 4 Te at 2.80 Å, and lies 1.4 Å off the site. At a charge of −2, it has 5 Te at 3.01 to 3.27 Å, 2 Cu at 3.57 Å and 1 Al at 3.60 Å, where In had 4 Te at 2.80 Å, and lies 0.9 Å off the site, and one Te atom has moved 1.0 Å towards the defect's site.", "At a charge of −2 at least one starting structure didn't settle, or rearranged the whole cell, and is left out. The 4f electrons of Nd are held in the core, so any band edge, level or trapping that they would bring is left out. That near the conduction-band bottom, and at so high a charge, (0/−2) may not lie in the gap at all, given the error of the correction for the cell's size."]}, "run_times": {"this_property": ["Our DFT code, r²SCAN single point, 2 runs (8 atoms): 8 s (4×4×4 k-mesh) and 15 s (200 k-points) on 4 vCPUs (AMD EPYC).", "Our DFT code, r²SCAN single point with band energies, 3 runs (8 atoms): from 12 s (4×4×4 k-mesh, bands at 23 k-points) to 22 s (4×4×4 k-mesh, bands at 62 k-points) on 4 vCPUs (AMD EPYC), summing to 46 s.", "Our DFT code, HSE06 single point with band energies (8 atoms, 75 k-points, bands at 2 k-points): 67 s on 16 vCPUs (AMD EPYC).", "Our DFT code, r²SCAN DFPT Γ-point phonons, permittivity and Born charges with their ground state (8 atoms, 5×5×5 k-mesh, 7×7×7 k-mesh for the density and further k-points of its own for the field's response): 89 s on 16 vCPUs (AMD EPYC).", "pydefect, finite-size charge corrections, 17 runs: 2 to 3 s each on 4 vCPUs, summing to 37 s.", "Its runs, timed or not, include those on the perfect crystal, and the semilocal search for the defect's structures."]}}